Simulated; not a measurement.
{"formula": "Nb2MoSn", "space_group": "P4_2/mmc", "property": "phonon-limited electrical resistivity", "method": {"name": "Harmonic phonons and their coupling to the electrons by linear response in PBEsol, with spin–orbit coupling, and then the Boltzmann equation, whose result our own script scales to the converged plasma energy", "program": "dft", "known_error": "In our tests on 16 heavy metals it gave 0.6 to 1.3 times the measured resistivities, and typically 0.85 times."}, "notes": ["The mesh of phonons stands for a supercell 16 Å wide. The electrons' smearing of 0.4 eV, with which the phonons were calculated, can hide a weak charge-density wave. For the sums over the Fermi surface, the phonons and their coupling were interpolated onto a much denser mesh.", "The resistivity that is given without an axis is the inverse of the conductivity's mean over directions, the mean free path is a mean too, and the plasma energy a root mean square.", "In our tests on 19 superconductors, which were without spin–orbit coupling, λ in PBEsol missed the value inferred from experiment by a factor of 1.4 on average.", "It's in PBEsol since we don't run r²SCAN's linear response with spin–orbit coupling."], "caution": "Some of these results are doubtful; see the notes after them.", "values": {"resistivity_300K_microohm_cm": 95, "resistivity_by_axis_300K_microohm_cm": {"a": 99, "c": 88}, "resistivity_rise_300K_percent_per_K": 0.37, "resistivity_77K_microohm_cm": 13, "resistivity_of_8nm_wire_along_best_of_three_axes_300K_microohm_cm": 120, "current_weighted_mean_free_path_300K_nm": 3.6, "drude_lifetime_300K_fs": 10, "electronic_thermal_conductivity_by_wiedemann_franz_300K_W_per_m_K": 7.7, "plasma_energy_eV": 2.2, "plasma_energy_by_axis_eV": {"a": 2.2, "c": 2.3}, "root_mean_square_fermi_speed_1e6_m_per_s": 0.27, "states_of_both_spins_at_fermi_level_per_eV_per_atom": 0.48, "electron_phonon_coupling_lambda": 0.43, "transport_electron_phonon_coupling": 0.46, "phonon_energy_below_which_half_of_the_transport_coupling_lies_meV": 21, "phonon_energy_below_which_half_of_the_resistivity_at_77K_lies_meV": 20}, "structure": {"cell": {"a": 5.218, "c": 5.24}, "sites": [["Nb", "4j", 0.2504, 0, 0], ["Mo", "2f", 0.5, 0.5, 0.25], ["Sn", "2c", 0, 0.5, 0]], "relaxed_in": "r²SCAN", "starting_structure": "a guess, made by putting other elements into another crystal's structure, and relaxing or resizing it with learned potentials"}, "ground_state": {"method": "r²SCAN", "program": "dft", "energy_above_hull_meV_per_atom": 0, "magnetic_order": "none"}, "notes_on_the_results": {"notes": ["The values aren't for the structure given, but for the one to which it relaxes again in PBEsol without spin–orbit coupling, where its volume is 2.3% smaller.", "In μΩ cm, the resistivity is 1207 times the transport coupling, λ_tr, over the square of the plasma energy in eV, times 0.95 for how fully 300 K excites the phonons, and times 0.91 for the rest: the current favours the states that scatter least, and the bands change within kT of the Fermi level. The rise with temperature and the value at 77 K are by Ziman's formula, which at 77 K lay 10 to 80% above the full Boltzmann equation in our tests.", "The wire is a square one along c, the best of three directions at right angles, whose walls scatter every electron diffusely. Wires in other directions may differ: in our two tests on cubic metals, they gave up to 7% more in NiAl, and about twice as much in ReO₃.", "The mean free path isn't scaled to the converged plasma energy, and its convergence with the mesh for the Fermi surface wasn't checked. With an eighth of the points on the mesh for the Fermi surface, the resistivity comes out 2% lower, and changes by up to 2% along single directions, and the wire's differs by 2%. The full mesh's density of states is within 3% of the converged one. The phonons' own mesh wasn't refined. The phonons were calculated directly at none of the wavevectors that would double the primitive cell, so an instability there could be missed."]}, "run_times": {"this_property": ["PBEsol single point, 2 runs (8 atoms): 6 s (54 k-points) and 15 s (600 k-points) on 4 vCPUs (Intel Xeon).", "PBEsol relaxation (8 atoms, 250 k-points, 5 steps): 15 s on 4 vCPUs (Intel Xeon).", "PBEsol+SOC DFPT electron–phonon coupling with its ground state, Boltzmann resistivity and Eliashberg equations (8 atoms, 6×6×6 k-mesh, 3×3×3 q-mesh, 16×16×16 fine k- and q-mesh): 41 min on 60 vCPUs (Intel Xeon).", "Together these used 41 vCPU-hours."]}}